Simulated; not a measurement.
{"formula": "KHf2(PO4)3", "space_group": "R-3c", "property": "effective masses", "method": {"name": "r²SCAN without spin–orbit coupling or phonons, as the bare bands' conductivity masses, averaged over each edge's carriers at 300 K", "program": "The DFT code and BoltzTraP2 26.3.1"}, "notes": ["A carrier's mass is the harmonic mean over directions.", "The distance to the next band is the least at one k-point, among the states within 0.1 eV of the edge.", "Coordinates of k are in the reciprocal axes of the conventional cell.", "The remaining notes are on the crystal's structure and ground state.", "The gap in r²SCAN is typically 20 to 30% too narrow, by our tests."], "caution": "Some of these results are doubtful; see the notes after them.", "structure": {"cell": {"a": 8.73, "c": 23.877}, "sites": [["K", "6b", 0, 0, 0], ["Hf", "12c", 0, 0, 0.1494], ["P", "18e", 0.287, 0, 0.25], ["O", "36f", 0.0258, 0.1982, 0.9041], ["O", "36f", 0.0431, 0.2103, 0.1987]], "relaxed_in": "r²SCAN", "starting_structure": "a calculated one from the Materials Cloud three-dimensional crystals database, as copied in the data set Massive Atomic Diversity"}, "values": {"electron_mass_mₑ": 4.8, "electron_masses_by_direction_mₑ": {"in the ab plane": 8.7, "along c": 2.5}, "electron_density_of_states_mass_mₑ": 6.3, "effective_density_of_conduction_states_at_300_K_per_cm3": 3.9e+20, "conduction_bottom_at": "near k = (0, 0, 0.83)", "distance_to_the_next_conduction_band_eV": 0.0, "hole_mass_mₑ": 2.4, "hole_masses_by_direction_mₑ": {"in the ab plane": 1.8, "along c": 6.4}, "hole_density_of_states_mass_mₑ": 2.5, "effective_density_of_valence_states_at_300_K_per_cm3": 1e+20, "valence_top_at": "Γ", "distance_to_the_next_valence_band_eV": 0.01}, "ground_state": {"method": "r²SCAN", "program": "dft", "energy_above_hull_meV_per_atom": 0, "magnetic_order": "none"}, "notes_on_the_results": {"on_the_method": {"known_error": "We have no test on bands as narrow as its electrons', whose masses depend strongly on the functional, and whose real carriers often hop as small polarons, while in our tests the holes' masses of nine semiconductors were 13% off HSE06's."}}, "run_times": {"this_property": ["r²SCAN single point with band energies, 6 runs (36 atoms, 25 k-points): from 13 s (bands at 17 k-points) to 2.3 min (bands at 320 k-points) on 16 vCPUs (AMD EPYC), summing to 5.3 min.", "r²SCAN single point with band energies (36 atoms, 25 k-points, bands at 1 k-point): 15 s on 4 vCPUs (AMD EPYC).", "BoltzTraP2, band interpolation and Boltzmann transport (36 atoms, 14 bands, 407 irreducible k-points): 15 s on 4 vCPUs (AMD EPYC).", "Together these used 87 vCPU-minutes."]}}